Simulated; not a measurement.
{"formula": "Y2NiRh", "space_group": "Amm2", "property": "orbital make-up of the electronic states", "method": {"name": "r²SCAN, with Löwdin's projections of the states", "program": "our DFT code", "known_error": "In our tests on 61 crystals, our DFT code and VASP agreed within 0.05 eV on a centre and 1 point on a share nine times in ten, but another choice of orbitals often changes a share by 10 to 60% of itself, and typically moves a centre by 0.1 eV, or by 0.3 for an early metal's d and 0.7 for a metal's p."}, "notes": ["Our DFT code projects the states on free atoms' orbitals, made orthogonal by Löwdin's method, and our own script averages over energy, so counts and shares are approximate.", "A shell's centre is the mean energy of the middle 80% of its filled states, over all its element's atoms, and its marks are the means around their 10% and 90% points. Its count includes its share of the bonds, so a formally empty shell has one too.", "Energies are from the Fermi level, and states are counted down to −12 eV, or −17 for Y 4d. A shell may have gaps between its marks, so its centre is a mean and needn't be a level. Weight in a distant band can pull a mark far out, and the centre too.", "Densities of states are of both spins, and are converged to about 5%, except beside narrow peaks and in dips. Those at the Fermi level are averaged over about 0.1 eV, so beside a steep edge they take in its tail.", "The rest of the states lies in shells that aren't named, such as most elements' outer s, or in no orbital, as between the atoms. Most metals' empty p shells aren't projected on, so their neighbours' counts and shares take in part of that weight.", "The d shell of Y is wide enough to take in part of the neighbours' states, so its weight in the filled states and at the Fermi level can be too high."], "structure": {"cell": {"a": 4.039, "b": 3.861, "c": 10.594}, "sites": [["Y", "2a", 0, 0, 0], ["Y", "2b", 0.5, 0, 0.2835], ["Ni", "2a", 0, 0, 0.7183], ["Rh", "2b", 0.5, 0, 0.5673]], "relaxed_in": "r²SCAN", "starting_structure": "a calculated one from the Alexandria database"}, "values": {"filled_shells": {"Y 4d": {"electrons_per_atom": 2.0, "centre_eV": -2.19, "lower_mark_eV": -3.7, "upper_mark_eV": -0.6}, "Ni 3d": {"electrons_per_atom": 8.9, "centre_eV": -1.73, "lower_mark_eV": -2.9, "upper_mark_eV": -1.0}, "Rh 4d": {"electrons_per_atom": 8.5, "centre_eV": -2.52, "lower_mark_eV": -3.5, "upper_mark_eV": -1.1}}, "states_at_the_fermi_level_per_eV_per_atom": 0.54, "mean_states_per_eV_per_atom_in_ranges_from_the_fermi_level": {"−1.5 to 0 eV": 1.29, "−0.3 to 0 eV": 0.52, "0 to 0.3 eV": 0.72, "0 to 1.5 eV": 0.9}, "shares_at_the_fermi_level_percent": {"Y 4d": 48, "Ni 3d": 14, "Rh 4d": 12, "the rest": 25}, "states_at_the_fermi_level_per_eV_per_atom_of_its_element": {"Y 4d": 0.52, "Ni 3d": 0.3, "Rh 4d": 0.27}}, "ground_state": {"method": "r²SCAN", "program": "our DFT code", "energy_above_hull_meV_per_atom": 14, "magnetic_order": "none"}, "notes_on_the_results": {"notes": ["Within 1.5 eV of the Fermi level the density of states, per eV and atom and averaged over about 0.1 eV, is highest (3.45) at the lower end of that range. Within 1.5 eV of the Fermi level it is lowest (0.24) at −0.60 eV."]}, "run_times": {"this_property": ["Our DFT code, r²SCAN single point with density of states (4 atoms, 900 k-points, 5,184-point k-mesh for the density of states): 24 s on 16 vCPUs (AMD EPYC)."]}}